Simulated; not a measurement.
{"molecule": "IrCl(PF3)2", "what": "The cross section and rate for the ionisation of chlorobis(trifluorophosphine)iridium by electrons, with its polarisability, in the gas", "formula": "ClF6IrP2", "ligands": {"PF3": "trifluorophosphine"}, "about": "Each species is calculated as one molecule in vacuum, in its lowest form found. Molecules are chosen to fill series, and some have never been made.", "series": ["The ions of IrCl(PF3)ₙ, in the gas"], "method": {"structure": "The lowest form found of the neutral, a singlet, from starts that the learned potential OrbMol-v2 proposed. It was relaxed in ωB97X-D3(BJ), in PySCF.", "cross_section": "The binary-encounter-Bethe (BEB) model of Kim and Rudd (Phys. Rev. A 50, 3954), a formula with no fitted constant, on the binding and kinetic energies of Hartree–Fock orbitals from PySCF 2.15.1. Those are in def2-TZVP. The level with the largest share (95%) of the orbital that ωB97X-D3(BJ)'s ion lacks is moved to ωB97M-V's vertical ionisation energy, as is any that lies above that, and the others keep Hartree–Fock's energies, which are often too deep. The rates depend strongly on those levels, so they're rougher than the peak. It's the total over all the ions that a collision gives, but leaves out excitation followed by autoionisation. Orbitals of like energies are listed together. Atoms beyond Ne have that basis uncontracted, and SBKJC core potentials, after Huo and Kim (Chem. Phys. Lett. 319, 576). Ionisation from those cores is left out.", "on_G₀W₀'s_levels": "The same sum, on ωB97X-D3(BJ)'s orbitals in that basis, with their binding energies from PySCF's G₀W₀ (density-fitted, by analytic continuation), and with no level moved. Each estimates a band of the photoelectron spectrum, without spin–orbit coupling, though beyond about 20 eV a real band often breaks up into satellites. Levels that DFT puts deeper than 40 eV only keep DFT's energies, and are marked so. A level's make-up is Löwdin's, in the free atoms' orbitals.", "dipole_and_polarisability": "ωB97M-V without its VV10 term, in PySCF, with all electrons in x2c-TZVPPall and diffuse functions. The polarisability is the electronic part alone, from the dipole in small static fields."}, "checks_against_measurements": ["On 1 measured peak cross section of a transition metal's compound, BEB on Hartree–Fock's levels is off by 0.30 Å² (2.0%), but that is too few to judge. BEB on G₀W₀'s levels is off by 9.7%.", "The rates, and the cross sections away from the peak, aren't checked.", "On 23 measured first photoelectron bands of transition metals' compounds (mostly closed shells), G₀W₀ is off by a mean of 0.25 eV (2.6%) and at most 0.7 eV, which passes the limit of 5% that was set beforehand. Their deeper levels aren't checked.", "On 16 measured polarisabilities (of hydrides, halides, three metallocenes and OsO4), ωB97M-V is off by a mean of 0.31 Å³ (3.6%), which passes the limit of 6% that was set beforehand, as do its trends. It had no case like this one, so this counts as unchecked."], "vertical_ionisation_energy_eV": {"ωB97M-V": 9.29, "PBE0-D3(BJ)": 9.26, "r²SCAN-D4": 9.19, "B2GP-PLYP-D3(BJ)": 9.56}, "Hartree–Fock_orbitals_[binding_eV,kinetic_eV,electrons]": [[10.6, 45.7, 2, "moved to the ionisation energy"], [10.9, 40.6, 2], [12.1, 43.8, 2], [12.2, 54.5, 2], [12.4, 23.6, 2], [13.6, 36.0, 2], [14.7, 42.1, 2], [16.4, 51.5, 2], [17.7, 52.5, 2], [19.3, 90.5, 8], [19.7, 87.3, 4], [20.8, 81.7, 8], [21.9, 70.7, 2], [22.7, 67.8, 4], [22.7, 75.2, 6], [26.3, 62.2, 4], [29.0, 15.6, 2], [45.7, 104.6, 8], [47.2, 92.3, 4], [67.7, 59.8, 6], [115.0, 45.7, 2], [717.8, 1013.4, 12]], "BEB_cross_section_Å²": {"10 eV": 0.0875, "12 eV": 0.444, "15 eV": 1.78, "20 eV": 4.29, "30 eV": 9.43, "50 eV": 14.9, "70 eV": 16.9, "100 eV": 17.5, "200 eV": 15.3, "500 eV": 9.73, "1000 eV": 6.11}, "its_peak": {"eV": 97, "Å²": 17.5}, "BEB_rate_coefficient_for_Maxwellian_electrons_m³_per_s": {"kT = 2 eV": {"value": 2.9e-16, "with_the_methods'_highest_and_lowest_ionisation_energies": [2.7e-16, 3e-16]}, "kT = 3 eV": {"value": 2.4e-15, "with_the_methods'_highest_and_lowest_ionisation_energies": [2.3e-15, 2.5e-15]}, "kT = 5 eV": {"value": 1.7e-14, "with_the_methods'_highest_and_lowest_ionisation_energies": [1.6e-14, 1.7e-14]}, "kT = 10 eV": {"value": 9.6e-14, "with_the_methods'_highest_and_lowest_ionisation_energies": [9.4e-14, 9.6e-14]}}, "on_G₀W₀'s_levels": {"G₀W₀_levels_[binding_eV,kinetic_eV,electrons,make-up]": [[9.2, 47.7, 2, "74% Ir 5d"], [9.9, 43.0, 2, "44% Cl 3p, 41% Ir 5d"], [10.4, 54.6, 2, "90% Ir 5d"], [11.0, 44.9, 2, "41% Ir 5d, 32% Cl 3p"], [11.6, 25.6, 2, "88% Cl 3p"], [12.2, 35.2, 2, "53% Cl 3p, 42% Ir 5d"], [13.2, 45.5, 2, "38% Cl 3p, 34% Ir 5d"], [14.9, 59.4, 2, "42% Ir 5d, 35% F 2p"], [15.7, 58.3, 2, "47% F 2p"], [16.5, 93.3, 4, "100% F 2p"], [17.0, 88.7, 8, "96% F 2p"], [18.2, 81.8, 8, "98% F 2p"], [19.2, 65.8, 2, "73% F 2p"], [19.9, 62.8, 2, "70% F 2p"], [20.2, 75.9, 6, "82% F 2p"], [20.4, 67.1, 2, "72% F 2p"], [23.2, 64.9, 2, "58% F 2p, 22% P 3s"], [23.5, 58.3, 2, "49% F 2p, 27% P 3s"], [24.6, 15.8, 2, "89% Cl 3s"], [39.0, 105.3, 8, "87% F 2s"], [40.6, 89.8, 4, "74% F 2s"], [59.6, 60.7, 2, "100% Ir 5p", "DFT's"], [61.0, 60.2, 4, "98% Ir 5p", "DFT's"], [103.7, 46.7, 2, "97% Ir 5s", "DFT's"], [675.8, 1012.8, 12, "100% F 1s", "DFT's"]], "BEB_cross_section_Å²": {"10 eV": 0.109, "12 eV": 0.851, "15 eV": 2.66, "20 eV": 6.04, "30 eV": 12.4, "50 eV": 18.4, "70 eV": 20.4, "100 eV": 20.8, "200 eV": 17.9, "500 eV": 11.3, "1000 eV": 7.03}, "its_peak": {"eV": 92, "Å²": 20.9}, "BEB_rate_coefficient_for_Maxwellian_electrons_m³_per_s": {"kT = 2 eV": 4.6e-16, "kT = 3 eV": 3.6e-15, "kT = 5 eV": 2.3e-14, "kT = 10 eV": 1.3e-13}, "agreement": "Its first level, at 9.18 eV, is 3% below ωB97M-V's vertical ionisation energy without its spin–orbit shift. Its peak is 20% above that on Hartree–Fock's levels, and its rate at kT = 3 eV is 48% above theirs."}, "in_ωB97M-V": {"dipole_moment_D": 1.98, "mean_polarisability_Å³": 14.6}, "atoms_in_ωB97X-D3(BJ)_Å": "Ir 0.000 0.000 0.000; Cl 1.607 0.276 1.523; F -0.466 -0.075 -3.154; P -0.508 0.802 -1.873; F 0.429 1.952 -2.329; F -1.880 1.488 -2.119; F -3.129 -0.560 -0.263; P -1.712 -1.194 -0.225; F -1.870 -2.163 -1.429; F -1.923 -2.201 0.936", "run_times": ["ωB97X-D3(BJ) relaxations of a neutral species, with its vibrations, and its single points in four functionals and with spin–orbit coupling, and its ions at that structure, its Hartree–Fock orbitals and its dipole in small fields, in PySCF (10 atoms): 1,262 s on 16 vCPUs (AMD EPYC).", "ωB97X-D3(BJ) single points of a neutral and its cation, with the neutral's Hartree–Fock orbitals and G0W0 levels, in PySCF (10 atoms): 274 s on 16 vCPUs (AMD EPYC)."]}